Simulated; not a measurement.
{"formula": "La2YMgCo", "space_group": "P4/mmm", "property": "plasma frequency and Fermi velocity", "method": {"name": "r²SCAN", "program": "The DFT code and BoltzTraP2 26.3.1", "known_error": "In our tests on 28 metals, its plasma frequencies missed the measured ones by 13% in the median and were mostly too high, most of all in the magnets Fe and FeSn, at 1.7 and 2.6 times the measured."}, "notes": ["BoltzTraP2 interpolated the bands from 135 irreducible k-points. The sums over the Fermi surface are at 300 K, without spin–orbit coupling. The plasma frequency is Drude's, unscreened. All electrons are taken to have one mean free path λ, which isn't calculated. Correlations that make electrons heavier are left out.", "The remaining notes are on the crystal's structure and ground state.", "r²SCAN puts the magnetic metals Cr, Fe and Co too low in energy beside many of their compounds, so one that has been made can seem unstable, most of all where that element is among its competing phases."], "values": {"plasma_frequency_eV": 3.46, "rms_fermi_velocity_1e5_m_per_s": 3.07, "resistivity_times_mean_free_path_1e-16_ohm_m2": 14.0, "lowest_plasma_frequency_eV": 3.43, "highest_plasma_frequency_eV": 3.47, "resistivity_times_mean_free_path_along_best_axis_1e-16_ohm_m2": 13.8, "resistivity_times_mean_free_path_along_worst_axis_1e-16_ohm_m2": 14.1}, "structure": {"cell": {"a": 5.191, "c": 5.597}, "sites": [["La", "2e", 0, 0.5, 0.5], ["Y", "1a", 0, 0, 0], ["Mg", "1c", 0.5, 0.5, 0], ["Co", "1b", 0, 0, 0.5]], "relaxed_in": "r²SCAN", "starting_structure": "a calculated one from the Alexandria database"}, "ground_state": {"method": "r²SCAN", "program": "dft", "energy_above_hull_meV_per_atom": 81, "magnetic_order": "none"}, "notes_on_the_results": {"notes": ["The plasma frequency is 3.47 eV in the ab plane and 3.43 along c, with a root mean square of 3.46. On their own k-mesh, these sums have 1.46 states per eV and atom at the Fermi level.", "The resistivity times λ is 14.1 × 10⁻¹⁶ Ω m² in the ab plane and 13.8 along c, with a harmonic mean of 14.0."]}, "run_times": {"this_property": ["r²SCAN single point with band energies, 2 runs (5 atoms, 288 k-points): 12 s (bands at 60 k-points) and 13 s (bands at 135 k-points) on 4 vCPUs (AMD EPYC).", "r²SCAN single point with band energies (5 atoms, 288 k-points, bands at 320 k-points): 12 s on 16 vCPUs (AMD EPYC).", "BoltzTraP2, band interpolation and Boltzmann transport, 2 runs (5 atoms, 5 bands): 5 s (60 irreducible k-points) and 5 s (135 irreducible k-points) on 4 vCPUs (AMD EPYC).", "Together these used 5.5 vCPU-minutes."]}}